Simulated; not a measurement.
{"formula": "ZrSi2", "space_group": "Cmcm", "property": "the elastic constants, and the bulk, shear and Young's moduli", "method": {"name": "small strains, starting from the crystal as relaxed in revTPSS", "program": "VASP 6.6.1", "run_in": "revTPSS", "as_run": ["VASP strained the relaxed crystal, in revTPSS."], "in_general": "The cell is strained slightly along each independent direction, its atoms are relaxed, and the elastic constants are read from the stresses, in the ground state's own method and magnetic order. The moduli are Hill's means for a dense polycrystal at 0 K. They say how a perfect crystal gives at first, and nothing of when it yields or breaks. Our DFT code, VASP or ABINIT gives the forces and stresses, and our own scripts fit the constants to them. Outside our DFT code they also relax the atoms, and they correct VASP's stress for its cutoff."}, "notes": ["VASP strained the relaxed crystal, in revTPSS."], "values": {"bulk_modulus_in_GPa": 135, "shear_modulus_in_GPa": 105, "Young's_modulus_in_GPa": 250}, "structure": {"cell": {"a": 3.682, "b": 14.58, "c": 3.661}, "sites": [["Zr", "4c", 0, 0.1045, 0.25], ["Si", "4c", 0, 0.4462, 0.25], ["Si", "4c", 0, 0.7497, 0.25]], "relaxed_in": "revTPSS", "starting_structure": "a measured one from the Crystallography Open Database"}, "notes_on_the_results": {"notes": ["Elastic constants in GPa (atoms relaxed under strains of about 2%, x along a and y in the plane of a and b): C₁₁ = 251, C₁₂ = 83.5, C₁₃ = 99.1, C₂₂ = 193, C₂₃ = 68.4, C₃₃ = 294, C₄₄ = 118, C₅₅ = 142, C₆₆ = 121.", "A polycrystal, by Hill's mean: bulk modulus 135 GPa, shear modulus 105 GPa, Young's modulus 250 GPa, Poisson's ratio 0.19."]}, "run_times": {"this_calculation": ["The learned potential PET-OMat, finite-difference Hessian to precondition DFT's relaxation, 6 runs (6 atoms): 12 to 13 s each on 4 vCPUs (AMD EPYC), summing to 75 s.", "VASP, revTPSS relaxation in a fixed cell for the elastic constants, 6 runs (6 atoms, 6,156 k-points): from 18 min to 33 min (both of those: 3 steps) on 32 vCPUs, summing to 2.3 h.", "Together these used 72 vCPU-hours."]}}